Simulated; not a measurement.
{"formula": "Rb2NaAl6F21", "space_group": "C2", "property": "point defect", "of": {"defect": "V on Al's site", "site": ["Al", "4c", 0.1867, 0.2156, 0.3099]}, "method": {"name": "HSE06 supercell at one k-point, with the atoms held where r²SCAN left them after a search in PBEsol, and corrected for its size", "program": "VASP 6.6.1, with our DFT code for the band gap and the permittivities, and pydefect 0.10.1 for the correction", "known_error": "Twelve levels of V to Ni in five semiconductors, none an oxide or halide, lay 0.2 eV too near the valence band on average and up to 0.75."}, "notes": ["VASP then ran HSE06 on five of the defect's structures and on the perfect cell, with the atoms held. Those are the states that were stable in r²SCAN or might become so, with any other spin that lay lowest in PBEsol but that neither of the two could hold, and the hybrid hasn't tested any other charge. The valence-band top is the perfect cell's highest level, moved by r²SCAN's step from its k-point to the true top, and the gap of 9.6 eV is HSE06's by our DFT code.", "Only the nearest neighbours are listed, so longer bonds may be left out.", "The remaining notes are on the crystal's structure and ground state.", "The gap of a halide in r²SCAN is typically 25 to 35% too narrow, by our tests."], "caution": "Some of these results are doubtful; see the notes after them.", "structure": {"cell": {"a": 12.044, "b": 6.976, "c": 10.148, "beta": 113.19}, "sites": [["Rb", "4c", 0.1369, 0, 0.9066], ["Na", "2a", 0, 0.4787, 0], ["Al", "4c", 0.0635, 0.4653, 0.6909], ["Al", "4c", 0.1867, 0.7162, 0.3069], ["Al", "4c", 0.1867, 0.2156, 0.3099], ["F", "2b", 0, 0.5127, 0.5], ["F", "4c", 0.0347, 0.6492, 0.2863], ["F", "4c", 0.0525, 0.2841, 0.3395], ["F", "4c", 0.1076, 0.224, 0.1252], ["F", "4c", 0.1231, 0.4226, 0.8757], ["F", "4c", 0.1454, 0.9649, 0.3118], ["F", "4c", 0.1401, 0.7172, 0.12], ["F", "4c", 0.1603, 0.2835, 0.6642], ["F", "4c", 0.1754, 0.6498, 0.7119], ["F", "4c", 0.2305, 0.7047, 0.4989], ["F", "4c", 0.2308, 0.4658, 0.3133]], "relaxed_in": "r²SCAN", "starting_structure": "a calculated one from the Open Quantum Materials Database"}, "values": {"host_band_gap_eV": 9.56, "stable_charges": [2, 1, 0, -1], "transition_levels": [{"charges": "+2/+1", "above_valence_band_eV": 0.49, "below_conduction_band_eV": 9.08}, {"charges": "+1/0", "above_valence_band_eV": 3.21, "below_conduction_band_eV": 6.35}, {"charges": "0/-1", "above_valence_band_eV": 6.75, "below_conduction_band_eV": 2.81}]}, "ground_state": {"method": "r²SCAN", "program": "our DFT code", "energy_above_hull_meV_per_atom": 1, "magnetic_order": "none"}, "notes_on_the_results": {"notes": ["By its imaginary polar vibration the perfect crystal would distort at 0 K, and these numbers are for the undistorted form.", "Charges from +2 to −2 were calculated, in a supercell of 90 atoms whose images lie 10.1 Å apart. There, at one mean-value k-point, away from Γ, VASP relaxed 30 defect structures with PBEsol, and then, with r²SCAN, the best at each charge that the defect held. A relaxation stops, often at its first step in the second functional, once it is predicted to gain under 4 meV more in the first or 8 meV in the second, and that gain is counted. One that runs out of steps may have up to 50 meV left. The size correction (after Kumagai and Oba) uses a static permittivity taken as 4.8 to 11.7 by axis. In our DFT code's perturbation theory with r²SCAN a polar vibration is imaginary, at 25i cm⁻¹, so the crystal has no static permittivity of its own, and that vibration is taken as real and very soft. Of three sites it is on the one that is lowest at a charge of +2, by 0.03 and 0.07 eV in PBEsol. Its other charges were started only there, and on another site its levels may differ.", "As the Fermi level rises through the gap, the defect's charge goes from +2 to +1, then 0, then −1. (+2/+1) lies 0.49 eV above the valence-band top and 9.08 eV below the conduction-band bottom. (+1/0) lies 3.21 eV above the valence-band top and 6.35 eV below the conduction-band bottom. (0/−1) lies 6.75 eV above the valence-band top and 2.81 eV below the conduction-band bottom.", "Counting from the valence-band top, the study from r²SCAN's energies, in the same gap, has (+2/+1) at 1.29 eV; (+1/0) at 3.70 eV; (0/−1) at 6.87 eV.", "At a charge of +2, it has 6 F at 1.74 to 1.80 Å, where Al had 6 F at 1.74 to 1.82 Å. At a charge of +1, with one unpaired electron and 91% of the atoms' spin on one V, it has 6 F at 1.76 to 1.88 Å, where Al had 6 F at 1.74 to 1.82 Å. At a charge of 0, with two unpaired electrons and 98% of the atoms' spin on one V, it has 6 F at 1.86 to 1.95 Å, where Al had 6 F at 1.74 to 1.82 Å. At a charge of −1, with three unpaired electrons and 98% of the atoms' spin on one V, it has 6 F at 2.01 to 2.05 Å, where Al had 6 F at 1.74 to 1.82 Å.", "In HSE06 some of the charge is in a band at a charge of −2, so that state is left out.", "At a charge of −2 at least one starting structure didn't settle, or rearranged the whole cell, and is left out. Where V has a partly filled d or f shell, its levels are less sure, since its structures and spins come from semilocal functionals, and a hybrid too can misplace such a shell.", "In the study in r²SCAN, the last hole at a charge of +2 is bound hardly more deeply, if at all, than one that traps itself in the perfect crystal, which gains 1.97 eV with its self-interaction avoided. So it may belong or pass to the host, and that charge may not be stable. HSE06 often makes so wide a gap too narrow, by a few tenths of an eV or, in the widest, by over 2 eV, so levels may lie further from one edge or both than is given, and one just inside the true gap may be missed."]}, "run_times": {"this_property": ["Our DFT code, r²SCAN single point (30 atoms, 24 k-points): 16 s on 4 vCPUs (Intel Xeon).", "Our DFT code, HSE06 single point with band energies (30 atoms, 15 k-points, bands at 1 k-point): 95 s on 16 vCPUs (Intel Xeon).", "Our DFT code, r²SCAN single point with band energies (30 atoms, 63 k-points, bands at 4 k-points): 8 s on 16 vCPUs (AMD EPYC).", "Our DFT code, r²SCAN DFPT Γ-point phonons, permittivity and Born charges with their ground state (30 atoms, 24 k-points, further k-points of its own for the field's response): 1.7 min on 16 vCPUs (Intel Xeon).", "pydefect, finite-size charge corrections, 31 runs: 2 to 3 s each on 4 vCPUs, summing to 73 s.", "Its runs, timed or not, include those on the perfect crystal, and the semilocal search for the defect's structures."]}}